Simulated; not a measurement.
{"formula": "AgZn(SeO4)2", "space_group": "C2/m", "property": "magnetic ordering temperature, exchange couplings and magnons", "method": {"name": "r²SCAN fit to collinear orders' energies, with a classical Monte Carlo", "program": "The DFT code and UppASD 6.0.2", "known_error": "Our tests had too few crystals with such spins to give its error."}, "notes": ["These values belong to the calculated collinear order, which may well not be the real one, and another order would have others.", "The couplings are from the energies of collinear orders, with the relaxed crystal held. 10 runs were made, in cells of up to 24 atoms. The k-meshes have 72 points.", "The model leaves out anisotropy, which can hold a collinear order against a small gain.", "The Curie–Weiss temperature is much rougher than an ordering temperature, and can have the wrong sign where couplings compete.", "A coupling's neighbours are the number of such pairs that an atom of its first site has, on average.", "With the same couplings, quantum spins S would have mean-field and Curie–Weiss temperatures (S + 1)/S times as large as these classical ones.", "The remaining notes are on the crystal's structure and ground state.", "r²SCAN can choose the wrong magnetic order, or give one to a crystal that really has none."], "caution": "Some of these results are doubtful; see the notes after them.", "structure": {"cell": {"a": 8.257, "b": 5.569, "c": 6.933, "beta": 92.29}, "sites": [["Ag", "2a", 0, 0, 0], ["Zn", "2c", 0, 0, 0.5], ["Se", "4i", 0.3505, 0, 0.2685], ["O", "4i", 0.2379, 0, 0.4558], ["O", "4i", 0.2524, 0, 0.0556], ["O", "8j", 0.0315, 0.2582, 0.7251]], "relaxed_in": "r²SCAN", "starting_structure": "a calculated one, made by putting other elements into a structure from the Materials Project or the Crystallography Open Database and relaxing it with the learned potential PET-OMat"}, "values": {"neel_temperature_K": 6.5, "mean_field_temperature_K": 32, "curie_weiss_temperature_K": -37, "model_keeps_the_order": false, "magnon_bandwidth_meV": null, "mean_spins_with_what_they_induce_μB": {"Ag": 1.0}, "chief_couplings": [{"pair": "Ag–Ag", "distance_Å": 4.98, "neighbours": 4, "spins": "half opposed", "J_meV": -0.29}, {"pair": "Ag–Ag", "distance_Å": 5.57, "neighbours": 2, "spins": "opposed", "J_meV": -3.94}, {"pair": "Ag–Ag", "distance_Å": 6.93, "neighbours": 2, "spins": "parallel", "J_meV": -0.01}, {"pair": "Ag–Ag", "distance_Å": 8.4, "neighbours": 4, "spins": "half opposed", "J_meV": -0.02}, {"pair": "Ag–Ag", "distance_Å": 8.89, "neighbours": 4, "spins": "opposed", "J_meV": -0.08}]}, "ground_state": {"method": "r²SCAN", "program": "dft", "energy_above_hull_meV_per_atom": 17, "magnetic_order": "antiferromagnetic"}, "notes_on_the_results": {"notes": ["They are fitted to E = −Σ J e·e over pairs of unit vectors, so a positive J favours parallel spins. There are 5 couplings, out to 8.9 Å, which take in those of longer bonds. The fit has no separate term for 2 bonds within that reach. They have as many terms as there are energies, so nothing tests the fit. Divalent silver is like divalent copper, for which KCuF₃ came out over four times too warm, and it has hardly been tested here.", "All of one atom's couplings add up to: Ag +8.17 meV. In such a sum each counts as positive where it favours this order. In the model, parallel spins lie 8.8 meV per spin above this order, with the structure held.", "Cooled in UppASD, the model ends in a spiral or canted state, 0.01 meV per spin below this order. That gain is 0.3% of the cooled state's energy. In that state the Ag–Ag pairs at 4.98 Å that are parallel in this order have a mean cosine of 0.00, and the Ag–Ag pairs at 4.98 Å that are opposed in this order have a mean cosine of −0.06.", "In a classical Monte Carlo (UppASD) the cooled state orders at 6.5 K, against 32 K in mean field. That state isn't the collinear order that was calculated, but is nearly level with it and has no net moment either, so its temperatures are taken for the crystal's. In one direction its order has next to no stiffness, since its layers or chains are hardly coupled or since couplings cancel, and a lone layer or chain of such spins never quite orders. So the Monte Carlo's figure is only an estimate: the temperature at which the order spreads across the finite sample that was simulated, or across one of its layers. Whether and where the real crystal orders would depend on its anisotropy and on quantum fluctuations, which are left out.", "The remaining notes are on the crystal's structure and ground state.", "Without a U, the gap in r²SCAN of a compound with moments on an open d shell can be several times too narrow."]}, "run_times": {"this_property": ["r²SCAN single point, 10 runs (24 atoms, 72 k-points, spin-polarised): 10 to 18 s each on 16 vCPUs (AMD EPYC), summing to 2.4 min.", "UppASD, classical Heisenberg Monte Carlo temperature scan with the model's ground state and spin waves (2 spins and 16 couplings per cell, supercells of some thousands of spins): 34 s on 16 vCPUs (AMD EPYC).", "Together these used 47 vCPU-minutes."]}}